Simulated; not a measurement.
{"formula": "SnMoF6", "space_group": "C2/m", "property": "band gap", "method": {"name": "HSE06, without phonons or spin–orbit coupling", "program": "dft", "known_error": "In our one test on a magnet of a 4d or 5d metal HSE06's gap was about 2 eV wider than the measured one, and in 44 magnetic insulators of 3d metals it missed by 0.7 eV on average."}, "notes": ["Those differ slightly, which adds to the error of any difference between the runs, and can by itself fail a check.", "The least direct gap is taken within one spin.", "Spin–orbit coupling, which is left out, may change this gap.", "An atomic sphere holds only a third to three quarters of a 4d or 5d ion's spin.", "Coordinates of k are in the reciprocal axes of the conventional cell.", "The remaining notes are on the crystal's structure and ground state.", "The gap in r²SCAN+U may be too narrow, but a U on Mo or W can also open a gap in a crystal that is really a metal.", "r²SCAN+U can choose the wrong magnetic order, or give one to a crystal that really has none.", "With a U, an order of the d orbitals can distort a crystal far more than it really does."], "caution": "The crystal's structure or ground state is in some doubt; see the notes after the results.", "values": {"band_gap_eV": 1.99, "gap_type": "indirect", "valence_top_at": "zone-boundary point k = (1, 0, 0)", "conduction_bottom_at": "zone-boundary point k = (0, 0, 0.5)", "least_direct_gap_eV": 2.04, "least_direct_gap_at": "zone-boundary point k = (1, 0, 0)", "band_gap_with_spin_orbit_eV": null, "sizes_of_the_largest_moments_within_atomic_spheres_μB": {"Mo": 1.1}}, "structure": {"cell": {"a": 10.063, "b": 6.146, "c": 5.895, "beta": 124.87}, "sites": [["Sn", "2a", 0, 0, 0], ["Mo", "2d", 0, 0.5, 0.5], ["F", "4i", 0.2717, 0, 0.1553], ["F", "8j", 0.0593, 0.2761, 0.3397]], "relaxed_in": "r²SCAN+U (U = 2.7 eV on Mo)", "starting_structure": "a calculated one, made by putting other elements into a structure from the Materials Project or the Crystallography Open Database and relaxing it with the learned potential PET-OMat"}, "ground_state": {"method": "r²SCAN+U", "program": "dft", "energy_above_hull_meV_per_atom": 144, "band_gap_eV": 1.6, "band_gap_with_spin_orbit_eV": 1.6, "magnetic_order": "ferromagnetic", "kind_of_order_is_decided_in_this_method": false}, "notes_on_the_results": {"notes": ["Both edges belong to the majority spin.", "HSE06 with spin–orbit coupling isn't set up here for magnets. The change that the coupling makes in r²SCAN+U would leave a gap of 1.99 eV, but what it does to this partly filled shell there needn't hold in HSE06.", "The remaining notes are on the crystal's structure and ground state.", "The crystal's relaxation moved far from the starting structure.", "The crystal's relaxation began in space group Fm-3m with 8 atoms in the primitive cell, and didn't keep that symmetry.", "The magnetic order is undecided, since the lowest states are too close to rank with confidence.", "The gap depends on the order: in r²SCAN+U and on the same k-points, another state, with opposed spins and no net moment, has a gap that is 0.13 eV wider."]}, "run_times": {"this_property": ["HSE06 single point with band energies (8 atoms, 48 k-points, bands at 2 k-points, spin-polarised): 26 s on 16 vCPUs (AMD EPYC).", "PBEsol+U single point, 2 runs (8 atoms, 16 k-points, spin-polarised): 5 to 7 s each on 4 vCPUs (AMD EPYC).", "PBEsol+U search for the lowest filling of the orbitals (8 atoms, 16 k-points, spin-polarised, light settings): 22 s on 4 vCPUs (AMD EPYC).", "HSE06 single point with band energies (8 atoms, 48 k-points, bands at 2 k-points, spin-polarised): 83 s on 16 vCPUs (AMD EPYC).", "Together these used 31 vCPU-minutes."]}}